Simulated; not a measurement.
{"formula": "Rb2CuTaSe4", "space_group": "Fddd", "property": "effective masses", "method": {"name": "r²SCAN+rVV10 without spin–orbit coupling or phonons, as the bare bands' conductivity masses, averaged over each edge's carriers at 300 K", "program": "The DFT code and BoltzTraP2 26.3.1", "known_error": "In our tests against HSE06 with spin–orbit coupling, r²SCAN's mean masses were 8% off for the electrons of 12 semiconductors and 13% off for the holes of nine, which were mostly too light."}, "notes": ["A carrier's mass is the harmonic mean over directions.", "The distance to the next band is the least at one k-point, among the states within 0.1 eV of the edge.", "Spin–orbit coupling on its heavy atoms can change the masses markedly.", "Coordinates of k are in the reciprocal axes of the conventional cell.", "The remaining notes are on the crystal's structure and ground state.", "r²SCAN+rVV10 puts Cu's and Ag's filled d levels too high, so such a compound's gap is typically 0.6 to 1.1 eV too narrow, and can close."], "structure": {"origin_choice": 2, "cell": {"a": 5.737, "b": 13.816, "c": 24.436}, "sites": [["Rb", "16g", 0.125, 0.125, 0.4457], ["Cu", "8a", 0.125, 0.125, 0.125], ["Ta", "8b", 0.125, 0.125, 0.625], ["Se", "32h", 0.1198, 0.2747, 0.9314]], "relaxed_in": "r²SCAN+rVV10", "starting_structure": "a measured one from the Crystallography Open Database"}, "values": {"electron_mass_mₑ": 2.3, "electron_masses_by_direction_mₑ": {"along a": 1.1, "along b": 3.2, "along c": 16}, "electron_density_of_states_mass_mₑ": 4.1, "effective_density_of_conduction_states_at_300_K_per_cm3": 2.1e+20, "conduction_bottom_at": "near k = (0, 0, 0.44)", "distance_to_the_next_conduction_band_eV": 0.0, "hole_mass_mₑ": 2.2, "hole_masses_by_direction_mₑ": {"along a": 0.92, "along b": 3.6, "along c": 36}, "hole_density_of_states_mass_mₑ": 6.1, "effective_density_of_valence_states_at_300_K_per_cm3": 3.8e+20, "valence_top_at": "near k = (0.48, 0, 0)", "distance_to_the_next_valence_band_eV": 0.0}, "ground_state": {"method": "r²SCAN+rVV10", "program": "dft", "energy_above_hull_meV_per_atom": 0, "magnetic_order": "none"}, "run_times": {"this_property": ["r²SCAN+rVV10 single point with band energies, 6 runs (16 atoms, 20 k-points): from 13 s (bands at 40 k-points) to 39 s (bands at 320 k-points) on 16 vCPUs (AMD EPYC), summing to 2.8 min.", "r²SCAN+rVV10 single point with band energies (16 atoms, 20 k-points, bands at 1 k-point): 12 s on 4 vCPUs (AMD EPYC).", "BoltzTraP2, band interpolation and Boltzmann transport (16 atoms, 12 bands, 534 irreducible k-points): 16 s on 4 vCPUs (AMD EPYC).", "Together these used 47 vCPU-minutes."]}}